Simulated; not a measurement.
{"material": "Sr(001) on B-ended TiB₂(0001) (aluminium diboride structure)", "family": "metal films on borides", "design": {"metal": "Sr(001)", "substrate": "TiB2(0001):B"}, "interface": "Sr(001) on B-ended TiB₂(0001) (aluminium diboride structure)", "metal_structure": "fcc", "model": "A clean film on a clean face, at 0 K. It is strained to a common cell with at least six of its atoms to a layer, and never to a smaller one or a multiple of that, even where the two lattices match, so it usually meets the face at many different sites. The work of adhesion is the work to part them, or twice the metal's surface energy if that is less. The contact angle follows from it by the Young–Dupré equation.", "method": "r²SCAN+rVV10 with PAW at 450 eV, in the DFT code. The learned potential PET-MAD searched for the face's reconstruction and the film's placing, and DFT relaxed the lowest that it found, with the ceramic's lower half held and the film's outer layers rigid. There is no dipole correction. Each material's crystal and surface energy, and an insulator's band edges, were calculated once beforehand, and aren't among this design's timed runs.", "check_against_measurements": {"summary": "The work of adhesion was compared with published wetting, mostly read at second hand (Samsonov 1973, Passerone 2006 and 2007, and others). Nearly all is of liquid drops, whose works were divided by 0.78, the median ratio of the liquids' measured tensions to the calculated surface energies. On 18 pairs, changes were 1.21 J/m² off, against 1.36 for predicting none. All 18 were calculated to wet fully, though 13 were measured at over 90°, perhaps on oxidised faces. Each value is then twice the metal's surface energy, whatever the substrate. With one disputed pair, Cu on TiB₂, the method is no better than predicting no change. The height is unchecked. Those pairs are all on TiB₂, ZrB₂ and HfB₂, so the other borides are unchecked, as are films of Sb, Bi and compounds.", "properties": {"work of adhesion": {"bar": "missed, with an error in a change of 1.21 J/m² where at most 0.45 was allowed, and 55% of signs right where 80% were needed", "least_change_taken_as_resolved": "1.3 J/m²"}}}, "caution": "Some of these results are doubtful; see the notes after them.", "work_of_adhesion_J_per_m2": 0.84, "work_to_part_J_per_m2": 3.0, "work_to_part_before_sides_relax_J_per_m2": 3.24, "work_to_part_by_PET_MAD_J_per_m2": 2.3, "given_back_as_sides_relax_J_per_m2": {"film": 0.16, "ceramic": 0.07}, "contact_angle_degrees": 0, "metal_surface_energy_J_per_m2": 0.42, "ceramic_surface_energy_mean_of_both_faces_J_per_m2": 4.68, "first_layer_above_highest_ceramic_atom_angstrom": 2.23, "first_layer_to_nearest_ceramic_atom": {"Sr–Ti": {"least_angstrom": 3.86, "mean_angstrom": 3.9, "film_atoms": 6, "film_atoms_near_the_least": 6, "near_means_within_angstrom": 0.35}, "Sr–B": {"least_angstrom": 2.64, "mean_angstrom": 2.67, "film_atoms": 6, "film_atoms_near_the_least": 6, "near_means_within_angstrom": 0.35}}, "in_the_top_angstrom_of_a_cell_of_the_bare_face": "2 B", "area_angstrom2": 110.8, "film_principal_strains": [0.0445, -0.0392], "angle_as_laid_between_film_shortest_in_plane_bond_and_face_shortest_repeat_degrees": 12.2, "k_mesh": [4, 2, 1], "structure_relaxed_by_PET_MAD": {"cell_angstrom": [[3.023, 5.235, 0.0], [-16.624, 7.853, 0.0], [0.0, 0.0, 30.778]], "elements": ["Ti", "Ti", "Ti", "Ti", "Ti", "Ti", "Ti", "Ti", "Ti", "Ti", "Ti", "Ti", "Ti", "Ti", "B", "B", "B", "B", "B", "B", "B", "B", "B", "B", "B", "B", "B", "B", "B", "B", "B", "B", "B", "B", "B", "B", "B", "B", "B", "B", "B", "B", "Ti", "Ti", "Ti", "Ti", "Ti", "Ti", "Ti", "Ti", "Ti", "Ti", "Ti", "Ti", "Ti", "Ti", "B", "B", "B", "B", "B", "B", "B", "B", "B", "B", "B", "B", "B", "B", "B", "B", "B", "B", "B", "B", "B", "B", "B", "B", "B", "B", "B", "B", "Ti", "Ti", "Ti", "Ti", "Ti", "Ti", "Ti", "Ti", "Ti", "Ti", "Ti", "Ti", "Ti", "Ti", "B", "B", "B", "B", "B", "B", "B", "B", "B", "B", "B", "B", "B", "B", "B", "B", "B", "B", "B", "B", "B", "B", "B", "B", "B", "B", "B", "B", "Sr", "Sr", "Sr", "Sr", "Sr", "Sr", "Sr", "Sr", "Sr", "Sr", "Sr", "Sr", "Sr", "Sr", "Sr", "Sr", "Sr", "Sr", "Sr", "Sr", "Sr", "Sr", "Sr", "Sr"], "positions_angstrom": [[-13.601, 7.853, 5.5], [-9.067, 5.235, 5.5], [-10.579, 7.853, 5.5], [-12.09, 10.471, 5.5], [-4.534, 2.618, 5.5], [-6.045, 5.235, 5.5], [-7.556, 7.853, 5.5], [-9.067, 10.471, 5.5], [0.0, 0.0, 5.5], [-1.511, 2.618, 5.5], [-3.022, 5.235, 5.5], [-4.534, 7.853, 5.5], [1.512, 2.618, 5.5], [0.0, 5.235, 5.5], [-13.601, 9.598, 7.03], [-9.068, 6.98, 7.03], [-10.579, 9.598, 7.03], [-12.09, 12.216, 7.03], [-4.534, 4.363, 7.03], [-6.045, 6.98, 7.03], [-7.556, 9.598, 7.03], [-12.09, 6.98, 7.03], [0.0, 1.745, 7.03], [-1.511, 4.363, 7.03], [-3.022, 6.98, 7.03], [-7.556, 4.363, 7.03], [1.511, 4.363, 7.03], [-3.022, 1.745, 7.03], [-12.09, 8.725, 7.03], [-7.556, 6.108, 7.03], [-9.068, 8.725, 7.03], [-10.579, 11.343, 7.03], [-3.022, 3.49, 7.03], [-4.534, 6.108, 7.03], [-6.045, 8.725, 7.03], [-10.579, 6.108, 7.03], [-15.113, 8.725, 7.03], [0.0, 3.49, 7.03], [-1.511, 6.108, 7.03], [-6.045, 3.49, 7.03], [-13.601, 11.343, 7.03], [-1.511, 0.873, 7.03], [-13.601, 7.853, 8.648], [-9.068, 5.235, 8.648], [-10.579, 7.853, 8.648], [-12.09, 10.47, 8.648], [-4.534, 2.618, 8.648], [-6.045, 5.235, 8.648], [-7.556, 7.853, 8.648], [-9.068, 10.47, 8.648], [0.0, 0.0, 8.648], [-1.511, 2.618, 8.648], [-3.022, 5.235, 8.648], [-4.534, 7.853, 8.648], [1.511, 2.618, 8.648], [-0.0, 5.235, 8.648], [-13.602, 9.597, 10.268], [-9.067, 6.981, 10.258], [-10.576, 9.597, 10.263], [-12.087, 12.215, 10.265], [-4.531, 4.363, 10.251], [-6.044, 6.979, 10.253], [-7.555, 9.597, 10.258], [-12.089, 6.981, 10.264], [-0.0, 1.746, 10.269], [-1.512, 4.36, 10.263], [-3.021, 6.978, 10.247], [-7.557, 4.363, 10.243], [1.512, 4.361, 10.263], [-3.02, 1.743, 10.255], [-12.088, 8.724, 10.269], [-7.557, 6.106, 10.25], [-9.068, 8.726, 10.253], [-10.577, 11.344, 10.263], [-3.021, 3.489, 10.258], [-4.531, 6.107, 10.243], [-6.044, 8.727, 10.246], [-10.576, 6.109, 10.263], [-15.11, 8.726, 10.268], [0.001, 3.488, 10.264], [-1.511, 6.107, 10.258], [-6.043, 3.49, 10.253], [-13.602, 11.343, 10.264], [-1.512, 0.872, 10.263], [-13.594, 7.855, 11.927], [-9.068, 5.237, 11.902], [-10.573, 7.845, 11.92], [-12.092, 10.462, 11.904], [-4.53, 2.62, 11.889], [-6.043, 5.234, 11.881], [-7.556, 7.848, 11.888], [-9.051, 10.477, 11.904], [0.006, 0.006, 11.904], [-1.514, 2.622, 11.919], [-3.018, 5.231, 11.902], [-4.532, 7.851, 11.875], [1.507, 2.613, 11.928], [-0.013, 5.225, 11.906], [-13.594, 9.597, 13.512], [-9.046, 6.969, 13.48], [-10.568, 9.606, 13.403], [-12.096, 12.207, 13.42], [-4.545, 4.364, 13.417], [-6.038, 6.976, 13.446], [-7.545, 9.588, 13.467], [-12.071, 6.978, 13.488], [-0.008, 1.742, 13.523], [-1.524, 4.369, 13.545], [-3.023, 7.0, 13.366], [-7.539, 4.355, 13.342], [1.506, 4.379, 13.402], [-3.045, 1.742, 13.367], [-12.075, 8.726, 13.521], [-7.539, 6.106, 13.415], [-9.04, 8.727, 13.36], [-10.568, 11.326, 13.405], [-3.04, 3.5, 13.483], [-4.546, 6.114, 13.345], [-6.04, 8.705, 13.365], [-10.563, 6.101, 13.547], [-15.114, 8.724, 13.515], [-0.014, 3.49, 13.492], [-1.518, 6.116, 13.463], [-6.049, 3.493, 13.447], [-13.589, 11.35, 13.414], [-1.516, 0.862, 13.406], [-3.366, 5.658, 15.661], [0.977, 7.306, 15.767], [-9.997, 8.433, 15.774], [-5.693, 10.053, 15.656], [-14.936, 10.939, 15.721], [-10.73, 12.636, 15.72], [-2.312, 8.514, 19.069], [-0.994, 4.601, 19.19], [-8.01, 11.104, 19.196], [-6.679, 7.189, 19.063], [-13.402, 13.734, 19.222], [-12.23, 9.823, 19.223], [-3.87, 5.894, 22.245], [0.412, 7.202, 22.245], [-9.411, 8.511, 22.245], [-5.129, 9.82, 22.245], [-14.952, 11.129, 22.245], [-10.67, 12.438, 22.245], [-2.358, 8.511, 25.278], [-1.099, 4.585, 25.278], [-7.9, 11.129, 25.278], [-6.64, 7.202, 25.278], [-13.441, 13.746, 25.278], [-12.182, 9.82, 25.278]]}, "structure_relaxed_by_DFT": {"cell_angstrom": [[3.023, 5.235, 0.0], [-16.624, 7.853, 0.0], [0.0, 0.0, 30.778]], "elements": ["Ti", "Ti", "Ti", "Ti", "Ti", "Ti", "Ti", "Ti", "Ti", "Ti", "Ti", "Ti", "Ti", "Ti", "B", "B", "B", "B", "B", "B", "B", "B", "B", "B", "B", "B", "B", "B", "B", "B", "B", "B", "B", "B", "B", "B", "B", "B", "B", "B", "B", "B", "Ti", "Ti", "Ti", "Ti", "Ti", "Ti", "Ti", "Ti", "Ti", "Ti", "Ti", "Ti", "Ti", "Ti", "B", "B", "B", "B", "B", "B", "B", "B", "B", "B", "B", "B", "B", "B", "B", "B", "B", "B", "B", "B", "B", "B", "B", "B", "B", "B", "B", "B", "Ti", "Ti", "Ti", "Ti", "Ti", "Ti", "Ti", "Ti", "Ti", "Ti", "Ti", "Ti", "Ti", "Ti", "B", "B", "B", "B", "B", "B", "B", "B", "B", "B", "B", "B", "B", "B", "B", "B", "B", "B", "B", "B", "B", "B", "B", "B", "B", "B", "B", "B", "Sr", "Sr", "Sr", "Sr", "Sr", "Sr", "Sr", "Sr", "Sr", "Sr", "Sr", "Sr", "Sr", "Sr", "Sr", "Sr", "Sr", "Sr", "Sr", "Sr", "Sr", "Sr", "Sr", "Sr"], "positions_angstrom": [[-13.601, 7.853, 5.5], [-9.067, 5.235, 5.5], [-10.579, 7.853, 5.5], [-12.09, 10.471, 5.5], [-4.534, 2.618, 5.5], [-6.045, 5.235, 5.5], [-7.556, 7.853, 5.5], [-9.067, 10.471, 5.5], [0.0, 0.0, 5.5], [-1.511, 2.618, 5.5], [-3.022, 5.235, 5.5], [-4.534, 7.853, 5.5], [1.512, 2.618, 5.5], [0.0, 5.235, 5.5], [-13.601, 9.598, 7.03], [-9.068, 6.98, 7.03], [-10.579, 9.598, 7.03], [-12.09, 12.216, 7.03], [-4.534, 4.363, 7.03], [-6.045, 6.98, 7.03], [-7.556, 9.598, 7.03], [-12.09, 6.98, 7.03], [0.0, 1.745, 7.03], [-1.511, 4.363, 7.03], [-3.022, 6.98, 7.03], [-7.556, 4.363, 7.03], [1.511, 4.363, 7.03], [-3.022, 1.745, 7.03], [-12.09, 8.725, 7.03], [-7.556, 6.108, 7.03], [-9.068, 8.725, 7.03], [-10.579, 11.343, 7.03], [-3.022, 3.49, 7.03], [-4.534, 6.108, 7.03], [-6.045, 8.725, 7.03], [-10.579, 6.108, 7.03], [-15.113, 8.725, 7.03], [0.0, 3.49, 7.03], [-1.511, 6.108, 7.03], [-6.045, 3.49, 7.03], [-13.601, 11.343, 7.03], [-1.511, 0.873, 7.03], [-13.601, 7.853, 8.648], [-9.068, 5.235, 8.648], [-10.579, 7.853, 8.648], [-12.09, 10.47, 8.648], [-4.534, 2.618, 8.648], [-6.045, 5.235, 8.648], [-7.556, 7.853, 8.648], [-9.068, 10.47, 8.648], [0.0, 0.0, 8.648], [-1.511, 2.618, 8.648], [-3.022, 5.235, 8.648], [-4.534, 7.853, 8.648], [1.511, 2.618, 8.648], [0.0, 5.235, 8.648], [-13.602, 9.597, 10.269], [-9.068, 6.982, 10.26], [-10.579, 9.599, 10.266], [-12.089, 12.218, 10.267], [-4.531, 4.364, 10.258], [-6.046, 6.981, 10.257], [-7.556, 9.599, 10.262], [-12.088, 6.982, 10.268], [0.001, 1.747, 10.268], [-1.512, 4.361, 10.265], [-3.021, 6.979, 10.253], [-7.555, 4.364, 10.252], [1.51, 4.361, 10.267], [-3.02, 1.745, 10.262], [-12.09, 8.725, 10.268], [-7.558, 6.108, 10.258], [-9.069, 8.726, 10.262], [-10.577, 11.345, 10.267], [-3.021, 3.49, 10.26], [-4.533, 6.108, 10.252], [-6.045, 8.728, 10.254], [-10.578, 6.11, 10.265], [-15.111, 8.727, 10.268], [-0.001, 3.49, 10.267], [-1.51, 6.107, 10.262], [-6.042, 3.49, 10.258], [-13.602, 11.342, 10.267], [-1.51, 0.873, 10.266], [-13.596, 7.856, 11.903], [-9.066, 5.237, 11.88], [-10.574, 7.851, 11.898], [-12.091, 10.468, 11.882], [-4.534, 2.623, 11.87], [-6.044, 5.237, 11.867], [-7.553, 7.85, 11.87], [-9.057, 10.475, 11.886], [0.003, 0.005, 11.882], [-1.513, 2.622, 11.899], [-3.022, 5.236, 11.881], [-4.532, 7.854, 11.864], [1.508, 2.617, 11.903], [-0.008, 5.233, 11.885], [-13.596, 9.6, 13.501], [-9.048, 6.973, 13.464], [-10.572, 9.607, 13.398], [-12.096, 12.21, 13.409], [-4.544, 4.368, 13.437], [-6.038, 6.98, 13.456], [-7.545, 9.59, 13.453], [-12.076, 6.98, 13.486], [-0.006, 1.746, 13.505], [-1.524, 4.371, 13.516], [-3.023, 6.999, 13.374], [-7.543, 4.359, 13.363], [1.508, 4.378, 13.398], [-3.043, 1.746, 13.362], [-12.081, 8.728, 13.506], [-7.542, 6.106, 13.436], [-9.043, 8.728, 13.361], [-10.573, 11.331, 13.4], [-3.038, 3.5, 13.465], [-4.543, 6.115, 13.364], [-6.041, 8.711, 13.375], [-10.561, 6.103, 13.514], [-15.114, 8.727, 13.5], [-0.01, 3.494, 13.484], [-1.518, 6.119, 13.454], [-6.048, 3.494, 13.456], [-13.592, 11.351, 13.408], [-1.515, 0.866, 13.398], [-3.351, 5.67, 15.703], [1.007, 7.31, 15.769], [-10.079, 8.394, 15.763], [-5.706, 10.041, 15.702], [-14.908, 10.957, 15.767], [-10.774, 12.619, 15.764], [-2.31, 8.512, 19.084], [-0.986, 4.594, 19.21], [-8.039, 11.112, 19.207], [-6.704, 7.195, 19.084], [-13.399, 13.743, 19.241], [-12.249, 9.823, 19.242], [-3.873, 5.893, 22.254], [0.409, 7.202, 22.254], [-9.414, 8.511, 22.254], [-5.132, 9.82, 22.254], [-14.956, 11.129, 22.254], [-10.674, 12.437, 22.254], [-2.362, 8.511, 25.287], [-1.102, 4.585, 25.287], [-7.903, 11.129, 25.287], [-6.644, 7.202, 25.287], [-13.444, 13.746, 25.287], [-12.185, 9.82, 25.287]]}, "work_of_adhesion_is_capped": "The calculated work to part is larger than the metal's own work of cohesion, so the work of adhesion is the latter. The work to part is the interface's, and a margin of under about 0.1 J/m² doesn't settle which would break first.", "notes_on_the_results": {"warnings": ["The first layer's atoms have moved sideways against one another by 0.5 Å in rms, so that layer has turned or rearranged under the rest of the film, and the results are for that structure. In PET-MAD this placing takes 2.30 J/m² to part, against a median of 2.30 for all 16."]}, "run_times": ["search of a film's placings with PET-MAD (150 atoms): 150 s on 16 vCPUs (AMD EPYC).", "r²SCAN+rVV10 relaxation of a slab, 5 runs (24 to 150 atoms): 48 to 341 s each on 16 vCPUs (AMD EPYC, Intel Xeon)."]}